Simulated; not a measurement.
{"formula": "Sr2CdP2", "space_group": "Cmc2_1", "property": "orbital make-up of the electronic states", "method": {"name": "r²SCAN+rVV10, with Löwdin's projections of the states", "program": "our DFT code", "known_error": "In our tests on 61 crystals, our DFT code and VASP agreed within 0.05 eV on a centre and 1 point on a share nine times in ten, but another choice of orbitals often changes a share by 10 to 60% of itself, and typically moves a centre by 0.1 eV, or by 0.3 for an early metal's d and 0.7 for a metal's p."}, "notes": ["Our DFT code projects the states on free atoms' orbitals, made orthogonal by Löwdin's method, and our own script averages over energy, so counts and shares are approximate.", "A shell's centre is the mean energy of the middle 80% of its filled states, over all its element's atoms, and its marks are the means around their 10% and 90% points. Its count includes its share of the bonds, so a formally empty shell has one too.", "In our tests against measurement (in arXiv:1505.05245 and arXiv:2007.11150), r²SCAN put the d states of Zn and Cd 1.6 to 3.2 eV too high.", "Energies are from the valence-band top, and states are counted down to −17 eV. A shell may have gaps between its marks, so its centre is a mean and needn't be a level. Weight in a distant band can pull a mark far out, and the centre too.", "The shares of the highest filled and the lowest empty state are means over any states that are degenerate with them. Those within 0.3 eV can differ, since a flatter band nearby can outweigh that state.", "The empty d shell of Sr is projected on for the shares, and not for the counts.", "The d shell of Sr is wide enough to take in part of the neighbours' states, so its weight in the filled states can be too high.", "The remaining notes are on the crystal's structure and ground state.", "The gap in r²SCAN+rVV10 is typically 20 to 30% too narrow, by our tests."], "caution": "Some of these results are doubtful; see the notes after them.", "values": {"filled_shells": {"Cd 4d": {"electrons_per_atom": 10.0, "centre_eV": -8.59, "lower_mark_eV": -9.4, "upper_mark_eV": -8.0}, "P 3p": {"electrons_per_atom": 4.8, "centre_eV": -1.58, "lower_mark_eV": -3.4, "upper_mark_eV": -0.7}}, "shares_within_0.3_eV_of_the_valence_band_top_percent": {"P 3p": 83, "Sr 4d": 12, "Cd 4d": 2, "the rest": 3}, "shares_within_0.3_eV_of_the_conduction_band_bottom_percent": {"Sr 4d": 45, "P 3p": 12, "Cd 4d": 1, "the rest": 43}, "shares_of_the_highest_filled_state_percent": {"P 3p": 88, "Sr 4d": 8, "Cd 4d": 2, "the rest": 2}, "shares_of_the_lowest_empty_state_percent": {"Sr 4d": 23, "P 3p": 7, "the rest": 70}}, "structure": {"cell": {"a": 4.33, "b": 16.498, "c": 7.479}, "sites": [["Sr", "4a", 0, 0.0369, 0], ["Sr", "4a", 0, 0.2033, 0.3415], ["Cd", "4a", 0, 0.4039, 0.1537], ["P", "4a", 0, 0.1747, 0.743], ["P", "4a", 0, 0.4389, 0.7966]], "relaxed_in": "r²SCAN+rVV10", "starting_structure": "a calculated one, made by putting other elements into a structure from the Materials Project or the Crystallography Open Database and relaxing it with the learned potential PET-OMat"}, "ground_state": {"method": "r²SCAN+rVV10", "program": "our DFT code", "energy_above_hull_meV_per_atom": 0, "magnetic_order": "none"}, "notes_on_the_results": {"notes": ["The rest of the states lies in shells that aren't named, such as most elements' outer s, or in no orbital, as between the atoms. At the conduction-band bottom it is so large that the named shells are a poor description. Most metals' empty p shells aren't projected on, so their neighbours' counts and shares take in part of that weight."]}, "run_times": {"this_property": ["Our DFT code, r²SCAN+rVV10 single point with density of states, 2 runs (10 atoms, 144 k-points, 1,352-point k-mesh for the density of states): 52 s to 1.8 min each on 16 vCPUs (Intel Xeon).", "Of these, the runs added for the analysis of the shells (methods run: r²SCAN+rVV10) used 14 vCPU-minutes.", "Of these, the runs added for the analysis of the band edges (methods run: r²SCAN+rVV10) used 28 vCPU-minutes.", "A calculation may also rest on runs that weren't added for it."]}}